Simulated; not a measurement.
{"subject": "Diffusion of one Ni adatom on Cu(110) under 3% of biaxial tension", "series": ["Adatoms on Cu(110) under 3% of biaxial tension, in which the adatom changes", "Ni adatoms on Cu(110), under strain, in which the biaxial strain changes"], "substrate": "The cell has Cu₈₄ and one adatom, in 10.37 × 11.00 Å at 90°, and is 23.1 Å high. It was cut from the fcc crystal (a = 3.561 Å in r²SCAN+rVV10), with close-packed rows along x, and its lowest 36 atoms are held. The clean slab was relaxed in each semilocal method, also from one random shake, which found nothing lower by over 0.02 eV. No other reconstruction was tried, whatever the real face does.", "method": {"r²SCAN+rVV10": "Plane-wave PAW in the DFT code, with a cutoff of 510 eV (the middle of a smooth one), 3 × 3 k-points centred on Γ, Gaussian smearing of 0.15 eV extrapolated to zero, and a dipole correction. Spin is collinear, with a free moment. Each site and saddle is converged to 0.03 eV/Å on DFT's own forces, and each saddle's DFT curvature along its path is negative or nearly zero, unless a doubt says otherwise. Forces had an SCF tolerance of 1e-6 eV an atom, which is looser than the default. Each energy had the default, and the program's search for lower electronic states.", "PBEsol": "Converged in the same way at its own lattice constant (+0.1%), with a cutoff of 420 eV. Its points began at r²SCAN+rVV10's, and it had no search of its own for other sites or paths.", "RPBE": "Converged in the same way at its own lattice constant (+3.2%), with a cutoff of 420 eV. Its points began at r²SCAN+rVV10's, and it had no search of its own for other sites or paths.", "search": "The learned potential PET-OMat-S v1.0.0, corrected to this case's 22 r²SCAN+rVV10 points, proposed the structures. From 7 unlike places it found 2 sites and traced 4 paths between sites, and 3 exchanges with one surface atom, of which DFT followed the lowest if it came within about 0.6 eV of the hops. Every energy here is DFT's, but which sites a saddle joins, and the stability of each point in other directions, rest on that corrected potential.", "left_out": "The energies have no zero-point or thermal part, and no spin–orbit coupling. The cell is neutral, and the surface has no defects but those named."}, "known_errors": ["No measurement on a strained, capped, alloyed or partly covered metal was compared. Against 87 measured barriers on flat faces, mostly of metals, r²SCAN+rVV10's median error is 26% (0.08 eV), more often too high than too low, which misses our mark of 20%. Between cases that share an adatom or a substrate and differ by over 0.1 eV, it has the right order in 169 of 186 pairs, with a mean error of 47% of the mean difference. The measurements have errors too, and those of different laboratories sometimes differ severalfold. On the 67 that all three have, the median errors are 25% in r²SCAN+rVV10, 26% in PBEsol and 19% in RPBE.", "Against 26 measured adsorption energies of metal atoms, nearly all on metals, r²SCAN+rVV10's median error is 26% (0.53 eV; always guessing the measured median gives 15%), and it binds too strongly in 21. That misses our mark of 10%.", "A harder search from other starts, begun on another potential, was made for 24 random cases of this sort. It changed none of 31 barriers by over 0.03 eV, and 2 more had a value in only one of the searches. Rearranged structures are only met by chance, and it met one over 0.1 eV below the usual search's lowest in 1 of those cases. In one its lowest site was 1.6 eV (20%) higher.", "In 15 random cases on flat metals, two more layers with a finer k-mesh and more vacuum changed barriers by a mean of 0.01 eV (2% of their mean size) and at most 0.03 eV, and adsorption energies by a mean of 0.04 eV (1% or less of their mean size) and at most 0.14 eV. In 1 case the larger cell gave no barrier. In one more the two cells' lowest sites were unlike structures, 2.8 eV apart.", "In 11 random cases on flat metals, a wider cell changed barriers by a mean of 0.01 eV (3% of their mean size) and at most 0.07 eV, and adsorption energies by a mean of 0.04 eV (1% of their mean size) and at most 0.11 eV. In one more the two cells' lowest sites were unlike structures, 1.1 eV apart."], "meanings": "An adsorption energy is from the clean slab and the free atom, and is negative where the atom binds. A barrier for hopping is the highest saddle on the lowest route that was found from the adatom's lowest site to a copy of it, less that site's energy. A structure counts as rearranged, and not as a site, if an atom of the slab has left its place, or if the adatom lies over 2 Å below where it would touch the slab from above (by covalent radii). In an exchange the adatom takes a surface atom's place, and that atom becomes the adatom. Its barrier also counts from the lowest site.", "doubts": ["Some of these results are doubtful; see the notes after them."], "energies_eV": {"barrier for hopping, in the easiest direction": {"r²SCAN+rVV10": 0.284, "PBEsol": 0.33, "RPBE": 0.275}, "barrier for hopping, in any other direction": {"r²SCAN+rVV10": 1.403, "PBEsol": 1.561, "RPBE": 1.294}, "barrier for exchange with a surface atom": {"r²SCAN+rVV10": 0.373, "PBEsol": 0.38, "RPBE": 0.314}, "adsorption energy": {"r²SCAN+rVV10": -3.827, "PBEsol": -4.453, "RPBE": -3.282}, "adsorption energy in the rearranged structure": {"r²SCAN+rVV10": -3.989}}, "agreement_between_methods": ["The barrier for hopping spans 0.055 eV among these 3 methods, or 19% of their mean size.", "The adsorption energy spans 1.171 eV among these 3 methods, or 30% of their mean size.", "Of the easiest hop and exchange, the easiest hop is lower in r²SCAN+rVV10, PBEsol and RPBE.", "They agree on the sign of each energy that more than one of them gives."], "rates_per_second": {"about": "At 25, 100, 250 and 400 °C, for crossing one copy of that saddle from the site that its barrier counts from, by transition-state theory with no tunnelling or recrossing. Every method takes r²SCAN+rVV10's prefactors, which treat the adatom alone, on a held slab, as a quantum harmonic oscillator. The prefactors haven't been checked against measurements, and an error of 0.1 eV in a barrier changes a rate 49-fold at 25 °C and 5.6-fold at 400 °C.", "hopping, in the easiest direction": {"prefactor": "2.5e12, 2.5e12, 2.5e12, 2.5e12 (from vibrations of 2.8, 4.6 and 5.9 THz at the site, and 5.3 and 5.8 THz across the saddle)", "r²SCAN+rVV10": "3.9e7, 3.6e8, 4.6e9, 1.9e10", "PBEsol": "6.6e6, 8.7e7, 1.6e9, 8.4e9", "RPBE": "5.6e7, 4.8e8, 5.6e9, 2.2e10", "fastest_over_slowest": "8.5, 5.5, 3.4, 2.6"}, "hopping, in any other direction": {"prefactor": "3.3e12, 3.2e12, 3.2e12, 3.2e12 (from vibrations of 2.8, 4.6 and 5.9 THz at the site, and 4.3 and 5.6 THz across the saddle)", "r²SCAN+rVV10": "6.3e-12, 3.7e-7, 9.8e-2, 1.0e2", "PBEsol": "1.3e-14, 2.7e-9, 3.0e-3, 6.6e0", "RPBE": "4.4e-10, 1.1e-5, 1.1e0, 6.6e2", "fastest_over_slowest": "3.3e4, 4.0e3, 3.7e2, 1.0e2"}, "exchange with a surface atom": {"prefactor": "2.5e12, 2.5e12, 2.5e12, 2.5e12 (assumed to be that for hopping in the easiest direction, so these rates may be tenfold off or more)", "r²SCAN+rVV10": "1.2e6, 2.3e7, 6.4e8, 4.0e9", "PBEsol": "9.4e5, 1.8e7, 5.4e8, 3.6e9", "RPBE": "1.2e7, 1.4e8, 2.4e9, 1.1e10", "fastest_over_slowest": "13, 7.8, 4.3, 3.1"}}, "routes_in_r²SCAN+rVV10": {"barrier for hopping, in the easiest direction": "The route runs along the close-packed rows. On the corrected potential the route has 1 move, of 2.6 Å, and advances by (-2.6, 0.0) Å.", "barrier for hopping, in any other direction": "The route runs across the close-packed rows. On the corrected potential the route has 3 moves, of 1.6, 2.2 and 1.6 Å, and advances by (0.0, 3.7) Å.", "barrier for exchange with a surface atom": "On the corrected potential the Cu atom that is pushed out ends 4.4 Å from where the adatom was, across the close-packed rows."}, "sites_and_saddles_in_r²SCAN+rVV10": {"lowest site": {"place": "a hollow of the trough", "nearest_neighbours_A": "1 Cu at 2.29, 2 Cu at 2.45, 2 Cu at 2.47", "height_over_the_clean_slab's_outermost_atom_A": 1.06, "most_displaced_atom_of_the_slab": "Cu, by 0.15 Å", "adatom's_Bader_charge_e": 0.01, "adatom's_Hirshfeld_moment_muB": 0.96, "cell's_moment_muB": 1.03, "change_in_the_work_function_eV": -0.08, "atoms_around_the_adatom_A": "Ni 0.00 0.00 0.00; Cu -0.02 0.00 -2.29; Cu 1.26 -1.83 -1.03; Cu 1.26 1.83 -1.03; Cu -1.31 -1.82 -1.03; Cu -1.31 1.82 -1.03; Cu 2.57 0.00 -2.12; Cu -2.62 0.00 -2.12; Cu 1.28 1.85 -3.44; Cu 1.28 -1.85 -3.44; Cu -1.33 -1.85 -3.44; Cu -1.33 1.85 -3.44"}, "saddle of the hop in the easiest direction": {"energy_over_the_lowest_site_eV": 0.284, "place": "a long bridge, in the trough", "nearest_neighbours_A": "2 Cu at 2.30, 2 Cu at 2.44", "height_over_the_clean_slab's_outermost_atom_A": 1.03, "most_displaced_atom_of_the_slab": "Cu, by 0.22 Å", "adatom's_Bader_charge_e": 0.05, "adatom's_Hirshfeld_moment_muB": 0.99, "cell's_moment_muB": 1.08, "change_in_the_work_function_eV": -0.1, "adatom's_rough_share_of_the_motion_along_the_path": 0.82, "atoms_around_the_adatom_A": "Ni 0.00 0.00 0.00; Cu 0.00 2.05 -1.05; Cu 0.00 -2.05 -1.05; Cu 1.27 0.00 -2.08; Cu -1.27 0.00 -2.08; Cu -2.54 1.83 -1.00; Cu 2.55 -1.83 -1.00; Cu 2.55 1.83 -1.00; Cu -2.55 -1.84 -1.00; Cu 0.00 1.85 -3.42; Cu 0.00 -1.86 -3.42"}, "saddle of the hop in another direction": {"energy_over_the_lowest_site_eV": 1.403, "place": "a short bridge, on a row", "nearest_neighbours_A": "2 Cu at 2.28", "height_over_the_clean_slab's_outermost_atom_A": 1.76, "most_displaced_atom_of_the_slab": "Cu, by 0.13 Å", "adatom's_Bader_charge_e": 0.08, "adatom's_Hirshfeld_moment_muB": 1.17, "cell's_moment_muB": 1.17, "change_in_the_work_function_eV": -0.28, "adatom's_rough_share_of_the_motion_along_the_path": 0.95, "atoms_around_the_adatom_A": "Ni 0.00 0.00 0.00; Cu 1.42 0.01 -1.78; Cu -1.42 0.01 -1.78; Cu 0.00 -1.80 -2.80; Cu 0.00 1.81 -2.80; Cu -1.30 -3.66 -1.76; Cu 1.30 -3.66 -1.76; Cu -1.30 3.67 -1.76; Cu 1.30 3.67 -1.76; Cu -2.62 -1.85 -2.86; Cu 2.62 -1.85 -2.86; Cu 2.62 1.86 -2.86; Cu -2.62 1.86 -2.86; Cu -3.92 0.01 -1.76; Cu 3.92 0.01 -1.76"}, "saddle of the exchange": {"energy_over_the_lowest_site_eV": 0.373, "nearest_neighbours_A": "1 Cu at 2.29, 1 Cu at 2.32, 1 Cu at 2.42, 1 Cu at 2.43, 1 Cu at 2.62", "height_over_the_clean_slab's_outermost_atom_A": 0.75, "most_displaced_atom_of_the_slab": "Cu, by 0.89 Å", "adatom's_Bader_charge_e": 0.01, "adatom's_Hirshfeld_moment_muB": 0.93, "cell's_moment_muB": 1.03, "change_in_the_work_function_eV": -0.03, "adatom's_rough_share_of_the_motion_along_the_path": 0.43, "atoms_around_the_adatom_A": "Ni 0.00 0.00 0.00; Cu 1.08 0.46 -1.97; Cu -0.32 -2.27 -0.40; Cu -0.29 2.28 -0.74; Cu -1.56 0.40 -1.82; Cu 2.10 -1.40 -0.72; Cu -2.75 -1.47 -0.72; Cu 2.28 2.20 -0.73; Cu -0.26 -1.48 -3.00; Cu -2.85 2.23 -0.73; Cu -0.27 2.26 -3.14; Cu 1.11 -3.35 -1.92; Cu 3.62 0.37 -1.82; Cu 2.34 -1.45 -3.12"}, "end of the exchange": {"energy_over_the_lowest_site_eV": -0.162, "nearest_neighbours_A": "1 Cu at 2.35, 1 Cu at 2.41, 2 Cu at 2.46, 1 Cu at 2.47, 1 Cu at 2.52, 1 Cu at 2.54, 1 Cu at 2.56", "height_over_the_clean_slab's_outermost_atom_A": -0.05, "most_displaced_atom_of_the_slab": "Cu, by 2.40 Å, with its neighbours 1 Cu at 2.30, 1 Ni at 2.41, 1 Cu at 2.45, 1 Cu at 2.49, 1 Cu at 2.52 Å", "place": "in the place of the atom that it pushed out", "adatom's_Bader_charge_e": -0.09, "adatom's_Hirshfeld_moment_muB": 0.0, "change_in_the_work_function_eV": -0.03, "atoms_around_the_adatom_A": "Ni 0.00 0.00 0.00; Cu -0.01 0.02 -2.35; Cu 1.16 -1.80 1.12; Cu -1.29 -1.83 -1.01; Cu 1.28 1.84 -1.03; Cu -1.29 1.84 -1.02; Cu 1.28 -1.82 -1.17; Cu 2.54 -0.01 0.09; Cu -2.56 0.02 0.06; Cu -2.59 0.01 -2.32; Cu 2.60 0.02 -2.33; Cu -0.01 -3.68 0.07; Cu 0.00 3.68 0.05; Cu -1.30 -1.83 -3.53; Cu 1.30 1.85 -3.54; Cu -1.30 1.85 -3.54"}}, "clean_surface": {"work_function_eV": {"r²SCAN+rVV10": 4.5, "PBEsol": 4.54, "RPBE": 4.24}, "top_layer's_d_band_centre_from_the_Fermi_level_eV": {"r²SCAN+rVV10": {"Cu": -2.35}}}, "free_atom": {"moment_muB": {"r²SCAN+rVV10": 2.0, "PBEsol": 2.0, "RPBE": 2.0}}, "notes_on_the_results": {"doubts": ["The search met a structure in which the atom has gone beneath the surface, or displaced or reacted with its atoms, and which is 0.16 eV lower in r²SCAN+rVV10. So any barriers are those of a metastable adatom. In r²SCAN+rVV10 that structure is the exchange's end."]}, "run_times": ["r²SCAN+rVV10 relaxation of a bulk metal in the DFT code (1 atoms): 8 s on 8 vCPUs (AMD EPYC).", "r²SCAN+rVV10 relaxation of a clean slab (84 atoms): 434 s on 16 vCPUs (AMD EPYC).", "search for sites and paths on the learned potential PET-OMat-S v1.0.0 (85 atoms): 119 s on 8 vCPUs (AMD EPYC).", "r²SCAN+rVV10 single points that steer the search in the DFT code, 4 runs (85 atoms): 29 to 45 s each on one H100.", "search for sites and paths on the learned potential PET-OMat-S v1.0.0, corrected to the DFT points so far, 2 runs (85 atoms): 176 to 246 s each on 8 vCPUs (Intel Xeon).", "r²SCAN+rVV10 points that settle a minimum, and its search for lower states, in the DFT code, 2 runs (85 atoms): 66 to 72 s each on one H100.", "r²SCAN+rVV10 points that settle a saddle, and its search for lower states, in the DFT code, 4 runs (85 atoms): 67 to 129 s each on one H100.", "r²SCAN+rVV10 single point of a clean slab, with the search for lower states, in the DFT code (84 atoms): 32 s on one H100.", "r²SCAN+rVV10 states of a free atom in the DFT code (1 atoms): 150 s on 8 vCPUs (AMD EPYC).", "r²SCAN+rVV10 single points for the adatom's vibrations in the DFT code, 3 runs (85 atoms): 69 to 119 s each on one H100.", "PBEsol relaxation of a bulk metal in the DFT code (1 atoms): 7 s on 8 vCPUs (AMD EPYC).", "PBEsol relaxation of a clean slab, 2 runs (84 atoms): 41 to 439 s each on 16 vCPUs (AMD EPYC).", "PBEsol single point of a clean slab, with the search for lower states, in the DFT code (84 atoms): 490 s on 16 vCPUs (AMD EPYC).", "PBEsol states of a free atom in the DFT code (1 atoms): 58 s on 8 vCPUs (AMD EPYC).", "PBEsol points that settle a minimum, and its search for lower states, in the DFT code (85 atoms): 60 s on one H100.", "PBEsol points that settle a saddle, and its search for lower states, in the DFT code, 4 runs (85 atoms): 43 to 59 s each on one H100.", "RPBE relaxation of a bulk metal in the DFT code (1 atoms): 6 s on 8 vCPUs (AMD EPYC).", "RPBE relaxation of a clean slab, 2 runs (84 atoms): 35 to 494 s each on 16 vCPUs (AMD EPYC).", "RPBE single point of a clean slab, with the search for lower states, in the DFT code (84 atoms): 509 s on 16 vCPUs (AMD EPYC).", "RPBE states of a free atom in the DFT code (1 atoms): 18 s on 8 vCPUs (AMD EPYC).", "RPBE points that settle a minimum, and its search for lower states, in the DFT code (85 atoms): 49 s on one H100.", "RPBE points that settle a saddle, and its search for lower states, in the DFT code, 4 runs (85 atoms): 44 to 65 s each on one H100."]}